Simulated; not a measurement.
{"formula": "Bi(HSeO3)(SeO3)", "space_group": "Cmc2_1", "property": "second-order optical susceptibility", "method": {"name": "r²SCAN perturbation theory to third order, for the electrons at low frequency with the ions held, on the structure from r²SCAN+rVV10", "program": "The DFT code, with our own scripts for the figures over directions", "known_error": "In our tests on 17 crystals with gaps over 1.5 eV in r²SCAN, a main entry was typically 15% from the one measured with infrared light and at worst 3 times it, in NaNO₂, and small entries were far rougher."}, "notes": ["The response has local fields but no excitons, and keeps r²SCAN's own gap, which is about 4.2 eV on its k-mesh, though a mesh can miss the band edges.", "d is half of χ⁽²⁾, in Voigt's notation with x, y and z along a, b and c. Symmetry, and Kleinman's at low frequency, gives the entries that aren't listed, and all change sign in the inverted crystal.", "A powder's d is Kurtz and Perry's root mean square over orientations, which ignores phase matching. The largest d is a size, without its sign.", "Miller's ratio is the powder's d over the cube of the mean linear susceptibility.", "The groups that contain hydrogen are held in one orientation here. In a real crystal such groups often turn or are disordered, which can average their share of the effect away.", "Where a cation has a lone pair, as Pb, Bi and Sn can, r²SCAN can greatly overstate the polar distortion, as it did in PbTiO₃ and Sn₂P₂S₆.", "The tests that give the known error had no compound of Bi.", "The values leave out spin–orbit coupling.", "The remaining notes are on the crystal's structure and ground state.", "Without spin–orbit coupling, a wide gap in r²SCAN+rVV10 of an oxide of Bi is typically within about 10% of the measured edge of absorption.", "With spin–orbit coupling a gap in r²SCAN+rVV10 is usually too narrow, so it needn't be nearer the real one than the gap without."], "caution": "The crystal's structure or ground state is in some doubt; see the notes after the results.", "structure": {"cell": {"a": 5.704, "b": 6.706, "c": 17.17}, "sites": [["Bi", "4a", 0, -0.0634, 0], ["H", "4a", 0, 0.2844, 0.2859], ["Se", "4a", 0, 0.3576, 0.1072], ["Se", "4a", 0, 0.5528, 0.3684], ["O", "4a", 0, 0.2602, 0.0119], ["O", "4a", 0, 0.4268, 0.2756], ["O", "8b", 0.2289, 0.4317, 0.4084], ["O", "8b", 0.2296, 0.4848, 0.5952]], "relaxed_in": "r²SCAN+rVV10", "starting_structure": "a calculated one from the Materials Cloud three-dimensional crystals database, as copied in the data set Massive Atomic Diversity"}, "values": {"powder_d_pm_per_V": 1.25, "largest_d_with_pump_and_harmonic_polarised_alike_pm_per_V": 2.07, "light_polarised_for_that_d": "along c", "d_pm_per_V": {"d33": 2.07, "d32": 0.79, "d31": 0.55}, "refractive_indices_for_light_polarised": {"along a": 1.964, "along b": 1.782, "along c": 1.714}, "miller_ratio_pm_per_V": 0.099}, "ground_state": {"method": "r²SCAN+rVV10", "program": "dft", "energy_above_hull_meV_per_atom": 49, "magnetic_order": "none"}, "notes_on_the_results": {"notes": ["The remaining notes are on the crystal's structure and ground state.", "The crystal's relaxation moved far from the starting structure.", "Another structure of this formula, in space group Cc, lies 22 meV per atom below the crystal."]}, "run_times": {"this_property": ["r²SCAN DFPT Raman tensors and χ⁽²⁾ with their ground state (20 atoms, 16 k-points, 72-point k-mesh for the density and further k-points of its own for the field's response): 2.4 min on 16 vCPUs (AMD EPYC)."]}}